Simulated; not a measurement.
{"material": "amorphous Hf₅₁Zr₂₅Al₁₄Ti₁₀ oxide", "family": "amorphous high-κ oxides", "design": {"base": "Hf", "second": "Zr", "second_percent": 25, "third": "Al", "third_percent": 14, "fourth": "Ti", "fourth_percent": 10, "nitrogen": 0}, "nominal_atomic_percent": {"Al": 4.78, "Hf": 17.41, "O": 65.87, "Ti": 3.41, "Zr": 8.53}, "method": "One cell of this glass, which learned potentials quenched from the melt and DFT then relaxed. One cell's values scatter about the glass's. Springs kept the hot anions from pairing. So fast a quench leaves more disorder than a real glass has, and the composition may really crystallise or unmix. VASP then calculated the cells in r²SCAN+rVV10 at one k-point, without spin. A cell counts as relaxed if no force is over 0.15 eV/Å. A learned potential proposes how the ions follow a strain or a field, and directions in which it slides are pinned. That can leave one cell's modulus a fifth too high. The moduli are Voigt's averages, an upper bound. Neighbours are counted within 1.32 times the cation's usual distance to its three nearest anions, and their means are over the cations. The mean bond length averages each kind of bond's median. The formation energy is from the elements' crystals and molecules, whose runs had their own cutoff and k-meshes, with no correction. The electrons' responses are plain r²SCAN's. The spectrum is of independent electrons on a finer mesh, with the empty bands raised by HSE06's shift. Tauc's line is fitted where α is 30,000 to 200,000 per cm, and no gap is given where it ends well below the cells' lowest transitions. The index is at 633 nm, from ε∞ in a finite field, with that spectrum's dispersion.", "check_against_measurements": {"summary": "Against measurements on dense films and bulk glasses of oxides and oxynitrides, this method's mean error, and its root-mean-square error in a change, were: density 1% low and 5% (45 cases); Young's modulus 18% low and 21% (29 cases); index 1% high and 3% (34 cases); dielectric constant κ 3% low and 37% (76 cases); Tauc gap 13% low and 23% (31 cases, and 1 with no value). Over amorphous materials of all sorts, they were 1% high and 2% for 50 bond lengths, and 1% high and 13% for 53 coordination numbers. No formation energy or thermal conductivity was compared.", "properties": {"density": {"bar": "met", "least_change_taken_as_resolved": "12%"}, "Young's modulus": {"bar": "missed, with an error in a change of 21% (23% among films), against a bar of 11% and 64% for predicting no change", "least_change_taken_as_resolved": "26%"}, "refractive index": {"bar": "missed, with an error in a change of 4.1% among films, against a bar of 3.5% and 19% for predicting no change", "least_change_taken_as_resolved": "7%"}, "dielectric constant κ": {"bar": "missed, with an error in a change of 37% (45% among films), against a bar of 15% and 90% for predicting no change", "least_change_taken_as_resolved": "57%"}, "Tauc gap": {"bar": "missed, with an error in a change of 23%, against a bar of 9% and 39% for predicting no change", "least_change_taken_as_resolved": "26%"}, "mean bond length": {"bar": "missed, with an error in a change of 2.7% among films, against a bar of 2% and 22% for predicting no change", "least_change_taken_as_resolved": "4%"}, "mean coordination number": {"bar": "missed, with an error in a change of 13% (15% among films), against a bar of 10% and 69% for predicting no change", "least_change_taken_as_resolved": "17%"}}}, "atoms_in_the_cell": {"Al": 4, "Hf": 17, "O": 64, "Ti": 4, "Zr": 8}, "density_g_per_cm3": 7.188, "youngs_modulus_gpa": 133.961, "mean_coordination": 5.939, "mean_bond_length_angstrom": 2.052, "formation_energy_ev_per_atom": -3.597, "static_dielectric_constant": 17.854, "refractive_index": 2.1, "tauc_gap_ev": 4.448, "bulk_modulus_gpa": 126.306, "shear_modulus_gpa": 50.619, "electronic_dielectric_constant": 4.27, "hse06_gap_between_levels_at_gamma_ev": 4.381, "failures": [], "structure_from_the_learned_potential": {"cubic_cell_side_angstrom": 10.559, "positions_angstrom": {"Al": [[8.9, 2.682, 6.327], [5.173, 2.212, 2.644], [10.35, 3.953, 3.574], [9.352, 8.244, 6.53]], "Hf": [[0.265, 8.411, 9.245], [1.717, 5.88, 0.554], [10.298, 7.417, 3.814], [0.771, 10.468, 6.076], [6.625, 8.075, 3.193], [4.479, 4.678, 8.663], [7.387, 4.682, 4.039], [1.803, 3.666, 6.435], [1.973, 9.882, 1.634], [8.016, 2.013, 1.703], [8.571, 0.174, 8.746], [5.839, 5.853, 0.774], [0.882, 2.177, 1.033], [8.139, 0.059, 4.987], [3.496, 8.006, 10.097], [5.448, 6.434, 6.086], [2.425, 7.473, 6.664]], "O": [[8.113, 0.632, 0.212], [8.58, 8.006, 2.818], [5.574, 3.125, 7.825], [7.606, 6.273, 10.382], [1.81, 1.548, 6.923], [2.879, 3.459, 8.298], [3.711, 5.738, 10.388], [5.784, 4.198, 10.177], [9.984, 5.566, 2.888], [4.007, 0.552, 8.852], [9.431, 6.718, 5.565], [3.712, 8.438, 8.173], [1.771, 0.297, 4.407], [9.333, 4.872, 9.145], [6.437, 9.884, 9.082], [3.438, 9.279, 3.044], [10.466, 3.43, 6.908], [2.606, 9.599, 6.421], [9.015, 7.276, 8.038], [3.551, 3.277, 5.429], [0.558, 8.319, 7.134], [1.267, 5.61, 6.746], [4.145, 7.949, 5.271], [8.299, 2.052, 8.152], [6.85, 9.192, 1.43], [6.502, 9.553, 4.42], [1.809, 6.975, 9.207], [4.732, 1.355, 4.083], [5.975, 4.365, 5.373], [9.875, 2.787, 2.329], [10.447, 10.336, 8.355], [8.234, 3.43, 0.29], [6.858, 6.626, 4.598], [5.098, 7.012, 2.329], [6.036, 8.11, 7.183], [1.747, 9.38, 10.214], [9.822, 9.215, 5.039], [0.077, 0.353, 1.151], [2.508, 7.663, 1.349], [8.226, 9.64, 6.966], [5.009, 0.358, 6.403], [3.979, 5.653, 4.464], [9.029, 3.759, 4.688], [6.784, 2.965, 3.036], [1.334, 3.756, 4.351], [6.275, 5.741, 8.038], [5.884, 1.346, 1.296], [10.464, 6.845, 0.323], [2.462, 1.308, 1.738], [4.199, 3.62, 2.403], [1.611, 7.421, 4.657], [8.128, 4.283, 6.926], [7.35, 5.416, 2.127], [8.457, 0.392, 2.958], [8.935, 8.926, 10.025], [0.374, 8.818, 2.432], [1.226, 1.831, 9.706], [4.2, 9.692, 0.563], [7.341, 1.815, 5.616], [5.502, 7.53, 10.15], [2.296, 5.483, 2.531], [3.794, 5.925, 7.196], [0.644, 4.228, 0.609], [9.754, 1.182, 5.746]], "Ti": [[5.87, 10.291, 0.391], [2.537, 1.616, 8.578], [4.909, 9.828, 7.823], [3.16, 4.232, 3.724]], "Zr": [[9.796, 5.391, 7.254], [9.172, 5.273, 0.736], [9.1, 9.568, 1.496], [7.497, 3.852, 8.86], [3.239, 7.224, 3.332], [3.662, 10.254, 4.773], [7.114, 7.663, 8.841], [5.417, 2.446, 5.921]]}}, "structure_relaxed_by_dft": {"cubic_cell_side_angstrom": 10.553, "positions_angstrom": {"Al": [[8.886, 2.677, 6.328], [5.18, 2.222, 2.628], [10.343, 3.945, 3.58], [9.353, 8.241, 6.53]], "Hf": [[0.256, 8.397, 9.239], [1.711, 5.884, 0.551], [10.289, 7.411, 3.811], [0.78, 10.467, 6.066], [6.615, 8.08, 3.188], [4.474, 4.676, 8.652], [7.394, 4.693, 4.037], [1.802, 3.663, 6.439], [1.97, 9.875, 1.638], [8.015, 2.005, 1.706], [8.569, 0.176, 8.747], [5.825, 5.847, 0.774], [0.882, 2.173, 1.025], [8.14, 0.057, 4.989], [3.488, 8.005, 10.091], [5.449, 6.431, 6.083], [2.422, 7.459, 6.656]], "O": [[8.124, 0.634, 0.212], [8.569, 7.994, 2.82], [5.567, 3.125, 7.819], [7.589, 6.243, 10.352], [1.815, 1.549, 6.926], [2.875, 3.457, 8.304], [3.714, 5.75, 10.377], [5.774, 4.194, 10.17], [9.97, 5.555, 2.895], [4.003, 0.529, 8.845], [9.424, 6.715, 5.56], [3.702, 8.424, 8.163], [1.776, 0.309, 4.395], [9.339, 4.872, 9.143], [6.437, 9.885, 9.075], [3.43, 9.267, 3.042], [10.458, 3.427, 6.891], [2.614, 9.597, 6.411], [9.02, 7.274, 8.036], [3.547, 3.265, 5.423], [0.562, 8.319, 7.124], [1.268, 5.607, 6.762], [4.143, 7.934, 5.265], [8.298, 2.056, 8.153], [6.838, 9.194, 1.432], [6.491, 9.552, 4.425], [1.801, 6.968, 9.203], [4.74, 1.356, 4.062], [5.974, 4.368, 5.366], [9.871, 2.781, 2.333], [10.444, 10.32, 8.364], [8.23, 3.426, 0.296], [6.849, 6.63, 4.596], [5.091, 7.005, 2.333], [6.026, 8.109, 7.182], [1.744, 9.367, 10.211], [9.819, 9.209, 5.031], [0.079, 0.354, 1.157], [2.502, 7.66, 1.351], [8.227, 9.626, 6.969], [4.997, 0.37, 6.399], [3.971, 5.636, 4.47], [9.021, 3.747, 4.692], [6.792, 2.965, 3.036], [1.331, 3.767, 4.363], [6.259, 5.736, 8.034], [5.89, 1.347, 1.285], [10.452, 6.85, 0.333], [2.48, 1.315, 1.706], [4.232, 3.651, 2.397], [1.605, 7.402, 4.657], [8.115, 4.286, 6.923], [7.342, 5.429, 2.122], [8.459, 0.385, 2.961], [8.912, 8.914, 10.014], [0.369, 8.808, 2.43], [1.207, 1.834, 9.686], [4.191, 9.685, 0.571], [7.339, 1.809, 5.619], [5.501, 7.541, 10.15], [2.291, 5.473, 2.528], [3.787, 5.91, 7.176], [0.644, 4.226, 0.611], [9.747, 1.177, 5.755]], "Ti": [[5.858, 10.284, 0.382], [2.541, 1.615, 8.58], [4.904, 9.811, 7.801], [3.158, 4.225, 3.72]], "Zr": [[9.788, 5.384, 7.242], [9.164, 5.264, 0.736], [9.096, 9.556, 1.498], [7.494, 3.86, 8.864], [3.236, 7.211, 3.329], [3.671, 10.252, 4.76], [7.115, 7.66, 8.846], [5.411, 2.453, 5.914]]}}, "run_times": ["melt and quench on the learned potential PET-MAD-S 1.6 (with VASP's single points, to correct its pressure), 6 runs (97 to 102 atoms): 5,152 to 6,897 s each on 4 vCPUs (AMD EPYC).", "r²SCAN+rVV10 relaxation in VASP, 6 runs (97 to 102 atoms): 321 to 2,517 s each on 16 vCPUs (AMD EPYC, Intel Xeon).", "r²SCAN response to a field in VASP, 4 runs (97 to 102 atoms): 1,004 to 2,507 s each on 16 vCPUs (AMD EPYC, Intel Xeon).", "r²SCAN+rVV10 force constants in VASP, 4 runs (97 to 102 atoms): 583 to 911 s each on 16 vCPUs (AMD EPYC, Intel Xeon).", "r²SCAN+rVV10 elastic constants in VASP, 6 runs (97 to 102 atoms): 1,076 to 1,854 s each on 16 vCPUs (AMD EPYC, Intel Xeon).", "HSE06 levels in VASP, 4 runs (97 to 102 atoms): 274 to 349 s each on 16 vCPUs (AMD EPYC).", "r²SCAN optical spectrum in VASP, 4 runs (97 to 102 atoms): 564 to 1,272 s each on 16 vCPUs (AMD EPYC, Intel Xeon)."]}